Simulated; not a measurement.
{"formula": "Rb2Li2TiSe4", "space_group": "P4_2/mcm", "property": "refractive index and optical absorption", "method": {"name": "r²SCAN+rVV10 by independent particles, moved to HSE06's gap, without excitons, local fields, phonons or spin–orbit coupling", "program": "dft", "known_error": "In our tests on 54 crystals with direct gaps over 1.2 eV, it missed the refractive index measured below the gap by 3% on average, while Abbe numbers were about a quarter too high, and absorption near the edge was often only half the measured."}, "notes": ["The onsets share the error of HSE06's gap. In our tests on 150 semiconductors to which it gave 1 to 4 eV, HSE06 missed the measured gap by 0.3 eV on average, and was up to about 1 eV too narrow in ionic ones.", "The remaining notes are on the crystal's structure and ground state.", "The gap in r²SCAN+rVV10 is typically 20 to 30% too narrow, by our tests."], "values": {"refractive_index_at_long_wavelengths": 2.12, "electronic_permittivity": 4.49, "refractive_index_at_589_nm": 2.25, "refractive_index_at_589_nm_by_polarisation": {"across c": 2.26, "along c": 2.25}, "birefringence_at_long_wavelengths": 0.005, "birefringence_at_589_nm": 0.009, "abbe_number": null, "onset_of_direct_absorption_at_1_per_μm_eV": 3.16, "onset_above_band_gap_eV": 0.46, "onset_of_direct_absorption_at_10_per_μm_eV": 3.32, "direct_absorption_at_589_nm_per_μm": 0, "efficiency_of_an_ideal_solar_cell_0.5_μm_thick_by_direct_absorption_percent": 3.3}, "structure": {"cell": {"a": 6.097, "c": 13.425}, "sites": [["Rb", "4i", 0.264, 0.264, 0], ["Li", "4e", 0, 0.5, 0.25], ["Ti", "2b", 0, 0, 0.25], ["Se", "8o", 0.2275, 0.2275, 0.3509]], "relaxed_in": "r²SCAN+rVV10", "starting_structure": "a guess, made by putting other elements into another crystal's structure, and relaxing or resizing it with learned potentials"}, "ground_state": {"method": "r²SCAN+rVV10", "program": "dft", "energy_above_hull_meV_per_atom": 0, "magnetic_order": "none"}, "notes_on_the_results": {"notes": ["Every transition is moved up by 0.66 eV, which makes the least direct gap 2.73 eV, as in HSE06. The band gap in HSE06 is 2.70 eV, and without phonons nothing is absorbed between the two.", "The transition across r²SCAN+rVV10's least direct gap, at X, is forbidden or nearly so: its Kane energy 2|p|²/m is under 0.01 eV. The first transition at that point whose mean Kane energy is 1 eV or more lies 1.56 eV higher.", "Direct absorption that is under 1 per μm, but can still matter in a thick piece, begins at the least direct gap of 2.73 eV.", "Some polarisation reaches 1 per μm at 3.11 eV, and at 3.29 eV all of them do, a spread of 0.19 eV. By axis, it is first reached at 3.11 eV across c and 3.29 eV along c.", "Up to 10 eV, the mean ε₂, smoothed by 0.1 eV, has 5 peaks, of which the lowest in energy and the most prominent are 5.9 at 3.9 eV, 5.9 at 4.6 eV, 5.4 at 5.0 eV and 5.2 at 7.8 eV.", "The mean index rises by 0.1280 from 656 to 486 nm, for an Abbe number of 9.8, which doesn't count, since the crystal absorbs at or near those wavelengths.", "Sunlight (AM1.5G) offers 4.0 mA/cm² above the band gap of 2.70 eV, of which a film 500 nm thick on a mirror, with no reflection at its front, absorbs 1.5. With only the radiative loss of a perfect absorber with that gap, a film's efficiency would be 3.3%."]}, "run_times": {"this_property": ["HSE06 single point with band energies (18 atoms, 18 k-points, bands at 5 k-points): 18 s on 16 vCPUs (Intel Xeon).", "r²SCAN+rVV10 single point with independent-particle optics (18 atoms, 75 k-points, 199 bands, k·p interpolation between the k-points): 1.8 min on 4 vCPUs (Intel Xeon).", "r²SCAN+rVV10 single point with independent-particle optics (18 atoms, 75 k-points, 1 k-point for the optics, 43 empty bands): 49 s on 4 vCPUs (Intel Xeon).", "Together these used 15 vCPU-minutes."]}}